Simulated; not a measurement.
{"formula": "WNi4Ir", "space_group": "F-43m", "property": "optical response and colour of a metal", "method": {"name": "r²SCAN", "program": "dft", "known_error": "In our tests on 21 metals, its reflectance near 633 nm missed the measured one by 4 percentage points in the median, but by 19 to 28 in copper, TiN and AuAl₂, and in an earlier test by 38 in VN."}, "notes": ["The spectrum is that of independent particles, without local fields or spin–orbit coupling. The free electrons' damping isn't calculated, but taken as 0.1 eV. The transitions between bands are smeared by 0.1 eV, and their lifetimes, which would smooth peaks and dips, are left out.", "A reflectance is a flat surface's at normal incidence, and the colour is that of its mirror reflection in daylight. They and ε are means over polarisations. The film is free-standing and has that mean ε, and the sunlight is AM1.5G. The sphere is far smaller than the wavelength, and a value for a range is a mean over photon energy.", "These are the figures of the magnetic order that is given, and can change much with that order. The plasma energy and colour can be far off if the moments are false.", "The lowest plasmon is taken as the first energy at which ε₁ rises through zero with an ε₂ under 2, or under 5 if that zero is sharp. The strongest peak of energy loss can lie far higher. Over 8 eV ε₁ often grazes zero, so the plasmon can be many eV wide, and another zero could have counted. Its energy hasn't been tested against measurement."], "caution": "The crystal's structure or ground state is in some doubt; see the notes after the results.", "structure": {"cell": {"a": 6.542}, "sites": [["W", "4a", 0, 0, 0], ["Ni", "16e", 0.6247, 0.6247, 0.6247], ["Ir", "4c", 0.25, 0.25, 0.25]], "relaxed_in": "r²SCAN", "starting_structure": "a calculated one from the Alexandria database"}, "values": {"unscreened_plasma_energy_of_free_electrons_eV": 3.45, "lowest_plasmon_eV": 17.87, "interband_onset_eV": null, "reflectance_percent": {"450 nm": 65, "550 nm": 68, "633 nm": 68, "650 nm": 68}, "permittivity_at_633_nm": {"ε1": -8.2, "ε2": 40}, "interband_ε2": {"0.5 eV": 106, "0.75 eV": 81, "1 eV": 57, "1.25 eV": 54, "1.5 eV": 58, "2 eV": 40, "3 eV": 19, "5 eV": 7.4}, "plasmonic_quality_−ε1/ε2_at_633_nm": 0.2, "colour_CIELAB": {"L*": 86, "a*": -1, "b*": 3, "C*": 3}, "sunlight_absorbed_by_an_opaque_piece_percent": 32, "daylight_through_a_10_nm_film_percent": 11, "absorption_of_a_small_sphere_in_water_um2_per_um3": {"400 to 700 nm": 9.6, "700 to 1350 nm": 2.5}, "mean_interband_ε2_from_800_to_2500_nm": 69}, "ground_state": {"method": "r²SCAN", "program": "dft", "energy_above_hull_meV_per_atom": 62, "magnetic_order": "ferromagnetic"}, "notes_on_the_results": {"notes": ["The mean ε₁ first rises through zero at 0.32 eV, but with an ε₂ of 121 that is too damped to count as a plasmon. The lowest zero that is sharp, or has little loss, is the plasmon at 17.87 eV.", "Up to 8 eV, the mean ε₂ of the transitions between bands has a local peak of 17 at 4.3 eV. It is already over 1 at 0.3 eV, the lowest energy that is looked at, so no onset is given. A clear window, in which it stays under 1 just above the plasmon, is looked for only where the plasmon lies under 5 eV.", "Between 0.5 and 5 eV, a small sphere of it in water absorbs with its most prominent peak at 4.00 eV, where its cross-section for each volume is 33 μm² per μm³ and ε is −4.3 + 13i. By 5 eV that cross-section has risen further, to 61. The sphere's plasmon needs ε₁ near −3.5 and a small ε₂.", "The remaining notes are on the crystal's structure and ground state.", "DFT often gives a metal weak moments that the real one lacks, so this one's may not be real."]}, "run_times": {"this_property": ["r²SCAN single point with independent-particle optics (6 atoms, 12×12×12 k-mesh, 108 bands, k·p interpolation between the k-points, spin-polarised): 2.0 min on 4 vCPUs (AMD EPYC)."]}}